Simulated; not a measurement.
{"formula": "V2MoCr3", "space_group": "Cmmm", "property": "Bader charges", "method": {"name": "r²SCAN, with Bader's analysis of the density", "program": "our DFT code", "known_error": "In our tests on over 100 crystals, our DFT code's and VASP's mean charges of an element differed by 0.01 e in the median, and by about 0.3 e at most, in perchlorates, where our DFT code's match a calculation with all the electrons."}, "notes": ["Sites are numbered by element in the order of the structure's list, and are given only where an element's atoms differ by 0.05 e or more.", "A Bader charge is not an oxidation state: in a salt it's usually smaller, and in an alloy it also counts how the atoms share the space.", "Our own script averages the atoms' charges, and gives any maximum of the density on a bond between two like atoms of a non-metal or metalloid to those atoms.", "Electrons between the atoms, as in an electride, count as an atom's unless the density has a maximum there.", "The remaining notes are on the crystal's structure and ground state.", "r²SCAN puts the magnetic metals Cr, Fe and Co too low in energy beside many of their compounds, so one that has been made can seem unstable, most of all where that element is among its competing phases.", "r²SCAN can give a metal moments that are too large, or that the real one lacks, and can choose the wrong order."], "values": {"mean_charges_e": {"V": 0.53, "Mo": -0.45, "Cr": -0.21}, "charges_of_unlike_sites_e": {"Cr1": -0.09, "Cr2": -0.27}, "mean_basin_volumes_Å3": {"V": 11.3, "Mo": 16.7, "Cr": 13.0}}, "structure": {"cell": {"a": 4.205, "b": 12.537, "c": 2.974}, "sites": [["V", "4i", 0, 0.3308, 0], ["Mo", "2a", 0, 0, 0], ["Cr", "2c", 0.5, 0, 0.5], ["Cr", "4j", 0, 0.1675, 0.5]], "relaxed_in": "r²SCAN", "starting_structure": "a calculated one from the Alexandria database"}, "ground_state": {"method": "r²SCAN", "program": "our DFT code", "energy_above_hull_meV_per_atom": 99, "magnetic_order": "ferrimagnetic"}, "run_times": {"this_property": ["Our DFT code, r²SCAN single point with Bader charges (6 atoms, 1,056 k-points, spin-polarised): 93 s on 4 vCPUs (AMD EPYC)."]}}